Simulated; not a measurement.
{"formula": "PbLuCuSe3", "space_group": "Cmcm", "property": "dielectric response", "method": {"name": "r²SCAN perturbation theory, at 0 K", "program": "dft", "known_error": "In our tests of r²SCAN on salts of Pb or Bi, without spin–orbit coupling, the electronic permittivity was typically 26% too low where it was over 10 (6 crystals)."}, "notes": ["Our six compounds of Cu had electronic permittivities 15 to 38% too high.", "The indices and the reflectance, at normal incidence, hold well below the gap and above the vibrations, and the polarisability is by Clausius and Mossotti's relation. A single permittivity is a mean over directions, and the single index and the reflectance follow from the mean electronic permittivity. The principal indices are listed lowest first, and the birefringence is their spread.", "Tensors have x along a and y in the plane of a and b, and a Born tensor is that of the atom at its site's listed position, with a row for each direction of the field. An element's sites are numbered in the structure's order.", "The listed frequencies are harmonic, at Γ and transverse, with each degenerate set given once. Stability away from Γ wasn't calculated.", "The remaining notes are on the crystal's structure and ground state.", "r²SCAN puts Cu's and Ag's filled d levels too high, so such a compound's gap is typically 0.6 to 1.1 eV too narrow, and can close.", "With spin–orbit coupling a gap in r²SCAN is usually too narrow, so it needn't be nearer the real one than the gap without."], "caution": "Some of these results are doubtful; see the notes after them.", "values": {"static_permittivity": null, "electronic_permittivity": 10.4, "ionic_permittivity": null, "refractive_index": 3.22, "principal_refractive_indices": [3.137, 3.185, 3.328], "birefringence": 0.191, "reflectance_below_the_gap": 0.276, "electronic_polarisability_Å3_per_formula_unit": 25.5, "static_permittivity_tensor": null, "electronic_permittivity_tensor": [[11.1, 0, 0], [0, 10.1, 0], [0, 0, 9.84]], "born_charges_e": [{"site": "Pb", "mean": 4.5, "tensor": [[5.04, 0, 0], [0, 4.69, 0], [0, 0, 3.76]]}, {"site": "Lu", "mean": 4.02, "tensor": [[4.28, 0, 0], [0, 3.24, -0.5], [0, 0.9, 4.53]]}, {"site": "Cu", "mean": 0.67, "tensor": [[0.75, 0, 0], [0, 0.84, 0], [0, 0, 0.41]]}, {"site": "Se1", "mean": -3.01, "tensor": [[-2.83, 0, 0], [0, -2.96, 0], [0, 0, -3.25]]}, {"site": "Se2", "mean": -3.08, "tensor": [[-3.62, 0, 0], [0, -2.91, 0.36], [0, 1.0, -2.72]]}], "infrared_active_frequencies_cm-1": [9, 27, 62, 66, 69, 82, 87, 111, 118, 129, 152, 153, 159, 167, 183, 184], "permittivity_that_each_adds": null, "other_optical_frequencies_cm-1": [5, 47, 47, 51, 66, 76, 85, 120, 125, 129, 138, 148, 152, 167, 179, 183, 185], "highest_polar_longitudinal_frequency_cm-1": 197}, "structure": {"cell": {"a": 4.012, "b": 13.524, "c": 10.418}, "sites": [["Pb", "4c", 0, 0.2432, 0.25], ["Lu", "4a", 0, 0, 0], ["Cu", "4c", 0, 0.5311, 0.25], ["Se", "4c", 0, 0.922, 0.25], ["Se", "8f", 0, 0.362, 0.5622]], "relaxed_in": "r²SCAN", "starting_structure": "a calculated one from the Materials Project"}, "ground_state": {"method": "r²SCAN", "program": "dft", "energy_above_hull_meV_per_atom": 0, "magnetic_order": "none"}, "notes_on_the_results": {"notes": ["The static permittivity is too unsure to count as a result. A polar vibration, at 9 cm⁻¹, is too near zero to tell whether the crystal would distort, since for such a vibration a real frequency under 20 cm⁻¹ can't be told from an imaginary one. As calculated, the static permittivity would be 911 along a, 34.8 along b and 51.6 along c, with a mean of 333. The polar vibrations' mean frequency, weighted by what each adds and taken over inverse squares, is only roughly 9 cm⁻¹.", "The lowest optical vibration's kinetic energy is 97% Pb, and the highest one's 70% Se and 29% Cu.", "With so narrow a gap the electronic permittivity can be far off.", "The structure's symmetry forbids piezoelectricity."]}, "run_times": {"this_property": ["r²SCAN DFPT Γ-point phonons, permittivity and Born charges with their ground state (12 atoms, 81 k-points, further k-points of its own for the field's response): 1.9 min on 16 vCPUs (AMD EPYC).", "r²SCAN DFPT Γ-point phonons with their ground state (12 atoms, 192 k-points): 93 s on 16 vCPUs (AMD EPYC).", "Together these used 55 vCPU-minutes."]}}